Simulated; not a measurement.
{"formula": "CaRu2AsP", "space_group": "I4mm", "property": "orbital make-up of the electronic states", "method": {"name": "r²SCAN, with Löwdin's projections of the states", "program": "our DFT code", "known_error": "In our tests on 61 crystals, our DFT code and VASP agreed within 0.05 eV on a centre and 1 point on a share nine times in ten, but another choice of orbitals often changes a share by 10 to 60% of itself, and typically moves a centre by 0.1 eV, or by 0.3 for an early metal's d and 0.7 for a metal's p."}, "notes": ["Our DFT code projects the states on free atoms' orbitals, made orthogonal by Löwdin's method, and our own script averages over energy, so counts and shares are approximate.", "A shell's centre is the mean energy of the middle 80% of its filled states, over all its element's atoms, and its marks are the means around their 10% and 90% points. Its count includes its share of the bonds, so a formally empty shell has one too.", "Energies are from the Fermi level, and states are counted down to −12 eV, or −17 for As 4s, As 4p and P 3p. A shell may have gaps between its marks, so its centre is a mean and needn't be a level. Weight in a distant band can pull a mark far out, and the centre too.", "Densities of states are of both spins, and are converged to about 5%, except beside narrow peaks and in dips. Those at the Fermi level are averaged over about 0.1 eV, so beside a steep edge they take in its tail.", "The rest of the states lies in shells that aren't named, such as most elements' outer s, or in no orbital, as between the atoms. Most metals' empty p shells aren't projected on, so their neighbours' counts and shares take in part of that weight.", "The empty d shell of Ca is projected on for the shares, and not for the counts.", "The d shell of Ca is wide enough to take in part of the neighbours' states, so its weight at the Fermi level can be too high."], "structure": {"cell": {"a": 4.104, "c": 10.171}, "sites": [["Ca", "2a", 0, 0, 0], ["Ru", "4b", 0, 0.5, 0.243], ["As", "2a", 0, 0, 0.3704], ["P", "2a", 0, 0, 0.6396]], "relaxed_in": "r²SCAN", "starting_structure": "a calculated one from the Open Quantum Materials Database"}, "values": {"filled_shells": {"Ru 4d": {"electrons_per_atom": 7.5, "centre_eV": -2.89, "lower_mark_eV": -5.7, "upper_mark_eV": -0.9}, "As 4s": {"electrons_per_atom": 1.6, "centre_eV": -12.25, "lower_mark_eV": -13.2, "upper_mark_eV": -6.6}, "As 4p": {"electrons_per_atom": 3.6, "centre_eV": -4.73, "lower_mark_eV": -6.5, "upper_mark_eV": -2.1}, "P 3p": {"electrons_per_atom": 3.5, "centre_eV": -5.04, "lower_mark_eV": -6.6, "upper_mark_eV": -2.4}}, "states_at_the_fermi_level_per_eV_per_atom": 0.26, "mean_states_per_eV_per_atom_in_ranges_from_the_fermi_level": {"−1.5 to 0 eV": 0.57, "−0.3 to 0 eV": 0.28, "0 to 0.3 eV": 0.26, "0 to 1.5 eV": 0.51}, "shares_at_the_fermi_level_percent": {"Ru 4d": 51, "As 4p": 11, "Ca 3d": 11, "P 3p": 9, "As 4s": 2, "the rest": 15}, "states_at_the_fermi_level_per_eV_per_atom_of_its_element": {"Ca 3d": 0.14, "Ru 4d": 0.33, "As 4s": 0.027, "As 4p": 0.15, "P 3p": 0.12}}, "ground_state": {"method": "r²SCAN", "program": "our DFT code", "energy_above_hull_meV_per_atom": 0, "magnetic_order": "none"}, "notes_on_the_results": {"notes": ["Within 1.5 eV of the Fermi level the density of states, per eV and atom and averaged over about 0.1 eV, is highest (1.05) at +1.35 eV. Within 1.5 eV of the Fermi level it is lowest (0.26) at the Fermi level."]}, "run_times": {"this_property": ["Our DFT code, r²SCAN single point with density of states, 2 runs (5 atoms, 9×9×9 k-mesh, 17×17×17 k-mesh for the density of states): 47 to 57 s each on 4 vCPUs (AMD EPYC).", "Of these, the runs added for the analysis of the shells (methods run: r²SCAN) used 3.8 vCPU-minutes.", "Of these, the runs added for the analysis of the Fermi level (methods run: r²SCAN) used 3.1 vCPU-minutes.", "A calculation may also rest on runs that weren't added for it."]}}